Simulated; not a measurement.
{"formula": "Gd3OsAl3Ge2", "space_group": "P-62m", "property": "electric field gradients and quadrupole couplings", "method": {"name": "r²SCAN", "program": "dft", "known_error": "These runs use the DFT code's usual PAW data, as the ground state did."}, "notes": ["The gradients are for atoms at rest. Vzz is the tensor's principal value of largest size. A coupling is the size of eQVzz/h, for the isotope's tabulated quadrupole moment Q (Stone, IAEA, INDC(NDS)-0833, 2021).", "Spin–orbit coupling is left out, which can move the gradients at and beside Gd and Os. In our tests it moved some heavy elements' by next to nothing, and Bi's in Bi₂Se₃ by over half.", "The gradient at Gd is less sure than the known error says: in our tests on three metals, Gd's was 0.4 to 1.6 times the measured one.", "We haven't compared a gradient at Os with measurement, so the known error doesn't cover it.", "The gradients are those of the magnetic state, whose order, uneven filling of the orbitals or slight distortion can give a site a gradient or an asymmetry that the structure's symmetry forbids. Where it makes a site's atoms differ, the largest is given. An NQR line leaves out the hyperfine field of that order, which would split it.", "The remaining notes are on the crystal's structure and ground state.", "r²SCAN can choose the wrong magnetic order in a metal."], "caution": "Some of these results are doubtful; see the notes after them.", "values": {"sites": {"Gd": {"Vzz_1e21_V_per_m2": 4.85, "asymmetry": 0.22, "isotope": "155Gd", "quadrupole_coupling_size_MHz": 149, "highest_NQR_line_MHz": 75.1}, "Os": {"Vzz_1e21_V_per_m2": -8.41, "asymmetry": 0.0, "Vzz_axis": "along c", "isotope": "189Os", "quadrupole_coupling_size_MHz": 175, "highest_NQR_line_MHz": 87.5}, "Al": {"Vzz_1e21_V_per_m2": -3.79, "asymmetry": 0.35, "isotope": "27Al", "quadrupole_coupling_size_MHz": 13.4, "highest_NQR_line_MHz": 3.93}, "Ge": {"Vzz_1e21_V_per_m2": -8.84, "asymmetry": 0.0, "isotope": "73Ge", "quadrupole_coupling_size_MHz": 41.9, "highest_NQR_line_MHz": 6.99}}}, "structure": {"cell": {"a": 7.01, "c": 4.279}, "sites": [["Gd", "3f", 0.4154, 0, 0], ["Os", "1a", 0, 0, 0], ["Al", "3g", 0.7771, 0, 0.5], ["Ge", "2d", "1/3", "2/3", 0.5]], "relaxed_in": "r²SCAN", "starting_structure": "a calculated one from the Open Quantum Materials Database"}, "ground_state": {"method": "r²SCAN", "program": "dft", "energy_above_hull_meV_per_atom": 0, "magnetic_order": "ferromagnetic"}, "notes_on_the_results": {"notes": ["By Löwdin's projections in the DFT code, Os's d orbitals hold 7.22 electrons, and dxy + dx²−y² − (dxz + dyz)/2 − dz² is +0.05, with z along the axis of Vzz. These counts move charge from anions to cations, so they compare only between sites with like neighbours, and to about 0.03 electron. A positive imbalance makes Vzz more positive, but uneven p orbitals, which aren't counted, often outweigh it.", "At Gd, Al and Ge, a coarser mesh of k-points may change the gradient by up to a quarter, or by 0.04 × 10²¹ V/m² where it is small."]}, "run_times": {"this_property": ["r²SCAN single point with electric field gradients (9 atoms, 2,736 k-points, spin-polarised): 2.7 min on 16 vCPUs (Intel Xeon).", "r²SCAN single point with electric field gradients on a coarser k-mesh as a check (9 atoms, 1,215 k-points, spin-polarised): 2.0 min on 4 vCPUs (Intel Xeon).", "r²SCAN single point (9 atoms, 576 k-points, spin-polarised): 2.9 min on 4 vCPUs (Intel Xeon).", "Together these used 63 vCPU-minutes."]}}